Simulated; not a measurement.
{"material": "amorphous SiO₂/largely crystalline HfO₂ with an oxide layer of Nd, at 3.6×10¹⁴ cations/cm²", "family": "thinner and thicker dipole layers between amorphous silica and largely crystalline hafnia", "design": {"dopant": "Nd", "codopant": null, "share": 50, "cations": 4}, "added_cations_1e14_per_cm2": {"Nd": 3.63}, "method": "Learned potentials made this structure. NEP89 quenched the two films, and PET-MAD relaxed them, and then, with every mass set to 25 u, melted the middle of the stack at 5000 K, held it at 3200 K for 4.5 ps, cooled it to 1400 K in 9 ps and then to 100 K, and relaxed it. r²SCAN in our DFT code at 500 eV (PAW, Γ point, dipole correction) then relaxed it for up to 12 steps, towards 0.12 eV/Å. Atoms tagged 0 stayed where the potentials put them, and those tagged 2 moved as one body. The undoped stacks' and crystalline oxides' values were calculated beforehand in our DFT code, with the same PAW files. A threshold shift is the vacuum step of a blank, which is the same stack with a layer of HfO₂, less this stack's. The learned potential is poor for open 4f shells, so it melted La in place of Nd, and only the DFT relaxation tells the two apart. There Nd is trivalent, with its 4f electrons held in the core, so their levels are left out of the gap. The blank's layer has as many cations as this one. What HSE06 adds to the blank is taken from a blank with eight. No cell was tested for whether bonds still join the silica to the hafnia.", "check_against_measurements": "At this dose the method failed its check. With La, Al and Y, mean shifts from the blank were 0.165 V off, where predicting no shift gives 0.166, though the three came out in the measured order. From the stack with no layer, which wasn't the check's zero, they were 0.05 V off. The measured values were interpolated or scaled from other doses, and the other elements and quantities are unchecked at this one. No measured shift was compared for Nd.", "limits": "There is no silicon channel, gate metal or fixed charge, and the layer was put at the interface by hand. The potentials have no explicit long-range electrostatics. PET-MAD's energies favour large dipoles more than r²SCAN's do, so it probably exaggerates differences between layers. The slab's free faces can set its gap. The melt's height is fixed by an assumed volume for each oxide, which the added thickness mostly repeats.", "note": "This is one small glass. Its step scatters from glass to glass by 0.6 to 1.2 V, depending on the layer, so only the mean of many is a prediction. A state's shares are as our DFT code divides it among the atoms, and another division would give other shares.", "caution": "Some of these results are doubtful; see the notes after them.", "zero_of_the_shifts": "The blank only adds HfO₂ to HfO₂, which should shift nothing, yet its vacuum step lies 0.21 ± 0.05 V from that of the stack with no layer, for an unknown cause. So the zero of these shifts is unsure by about that much, and those from the blank were mostly more negative than the measured ones.", "threshold_shift_of_all_cells_V": {"mean": -0.3, "standard_error": 0.073, "cells": 127, "mean_from_the_stack_with_no_layer": -0.086}, "r2SCAN": {"vacuum_step_hafnia_less_silica_eV": -1.861, "slab_gap_eV": 4.101, "highest_filled_state_shares": {"O": 0.95, "Si": 0.01, "Hf": 0.03, "Nd": 0.01}, "lowest_empty_state_shares": {"O": 0.43, "Si": 0.0, "Hf": 0.57, "Nd": 0.0}, "threshold_shift_V": -0.385, "largest_force_left_eV_per_angstrom": 0.084, "dopants": {"Nd": {"effective_coordination_number": 5.37, "oxygen_bond_angstrom": 2.378, "share_of_its_oxygens_on_Si": 0.6, "share_of_its_oxygens_on_Hf": 0.4}}, "Si_O_Si_bridges": 39, "oxygens_on_one_Si": 18, "O_O_bonds": 0}, "structure_from_the_learned_potentials": {"cell_angstrom": [10.5, 10.5, 28.0], "elements": "O O O O Si Si O Si Si Si Si O O Si O O O O Si O O O Si O O O Si Si O Si Si Si Si O O O O Si O O O Si O Si O O O O Si O O O O O O Si Si O Si O O O O O Si O O O O Si O O Hf O O O O O O O O O O O O O O Hf O Hf O Hf O O Hf O O O O O Hf Hf O Hf O O O O O Hf O Hf Hf Hf O Hf O Hf O Hf O O O O O O Hf Hf Hf O Hf O O O Hf Hf Hf O O O O Hf Hf O Nd O O O O Nd Nd Nd O O", "tags": "1110011010111111010010010010010001010111011110111000001101001110101001011121111211222112221122121211212122222221122212121212111222121121211211121111111111", "positions_angstrom": [[3.842, 1.009, 12.577], [8.473, 5.372, 12.291], [0.789, 3.602, 13.593], [1.158, 9.436, 7.24], [10.282, 9.322, 8.046], [7.404, 4.591, 11.304], [9.416, 3.945, 16.53], [3.871, 9.848, 6.554], [1.673, 3.708, 12.232], [7.702, 5.45, 6.505], [3.915, 0.192, 9.509], [5.484, 6.709, 13.586], [1.034, 6.939, 9.519], [0.943, 9.474, 17.392], [3.612, 8.722, 14.858], [6.44, 1.055, 12.998], [6.388, 6.367, 6.306], [9.461, 7.438, 10.872], [8.786, 3.986, 8.898], [4.925, 8.612, 6.384], [10.245, 4.582, 9.125], [4.45, 1.598, 8.875], [5.206, 7.167, 7.067], [1.632, 2.28, 11.47], [5.641, 7.363, 8.632], [8.546, 9.056, 5.466], [5.74, 7.762, 12.38], [4.771, 2.083, 7.362], [7.656, 3.997, 5.771], [1.055, 5.34, 9.659], [1.164, 9.407, 5.628], [3.706, 4.853, 7.962], [9.131, 0.048, 5.869], [4.742, 5.012, 9.242], [3.899, 6.18, 7.026], [8.123, 3.542, 10.306], [9.299, 10.493, 7.498], [7.536, 1.463, 14.197], [1.392, 0.311, 13.158], [8.53, 2.722, 13.978], [9.624, 7.906, 7.585], [8.726, 7.013, 12.198], [1.358, 8.303, 11.738], [5.229, 0.252, 12.223], [4.927, 7.118, 11.116], [0.422, 7.996, 5.22], [2.606, 0.168, 10.478], [6.963, 5.848, 10.384], [5.534, 6.308, 9.825], [3.931, 3.467, 7.13], [6.352, 2.299, 7.23], [4.395, 0.877, 6.319], [0.125, 0.099, 5.162], [2.744, 9.601, 5.369], [6.729, 7.106, 15.993], [2.318, 0.884, 11.944], [9.46, 7.758, 5.95], [9.578, 7.259, 13.539], [7.792, 2.586, 6.576], [8.871, 6.288, 5.729], [6.178, 4.052, 12.134], [5.178, 10.443, 10.587], [7.358, 7.883, 12.302], [8.246, 1.367, 5.587], [2.302, 5.676, 15.741], [8.867, 2.793, 7.787], [8.659, 0.254, 14.27], [2.251, 5.004, 8.661], [7.91, 5.144, 8.111], [0.423, 8.066, 10.499], [3.472, 9.816, 8.142], [0.054, 9.387, 9.619], [2.084, 4.189, 18.378], [1.57, 8.015, 17.8], [1.441, 9.459, 22.835], [3.228, 3.968, 12.516], [3.356, 5.853, 14.502], [0.948, 6.391, 15.283], [8.317, 6.028, 19.179], [6.683, 5.961, 22.838], [3.213, 9.508, 19.222], [5.568, 6.565, 18.794], [1.755, 7.708, 21.018], [9.498, 9.464, 22.785], [9.495, 5.968, 22.792], [6.858, 1.576, 15.72], [5.687, 1.388, 18.314], [5.536, 0.711, 22.406], [4.285, 4.218, 20.825], [8.127, 5.964, 21.316], [4.931, 8.47, 17.345], [6.956, 7.855, 17.885], [4.285, 0.711, 20.82], [7.011, 4.213, 21.022], [10.14, 7.314, 18.792], [7.01, 0.712, 21.022], [7.122, 9.574, 16.674], [4.241, 5.971, 22.783], [0.362, 5.489, 18.525], [5.328, 3.86, 14.967], [5.539, 4.212, 22.41], [7.458, 0.586, 17.83], [7.009, 7.713, 21.024], [5.386, 2.762, 16.577], [1.758, 0.711, 21.018], [9.538, 0.712, 20.832], [9.497, 2.462, 22.787], [6.684, 9.463, 22.838], [1.756, 4.215, 21.012], [2.873, 9.46, 21.302], [4.242, 9.464, 22.775], [3.699, 0.834, 18.403], [4.714, 7.344, 15.532], [0.293, 0.71, 22.413], [9.537, 4.215, 20.833], [5.535, 7.712, 22.41], [8.985, 7.626, 17.268], [0.293, 4.211, 22.413], [1.982, 4.232, 16.393], [0.291, 7.71, 22.416], [3.329, 6.471, 16.799], [1.44, 5.957, 22.836], [7.665, 9.486, 19.137], [1.44, 2.464, 22.829], [3.832, 1.565, 16.572], [9.375, 0.962, 17.17], [4.762, 4.725, 13.377], [2.876, 5.962, 21.305], [8.125, 9.463, 21.314], [4.243, 2.463, 22.774], [9.116, 4.142, 18.41], [6.684, 2.462, 22.834], [0.438, 2.979, 18.661], [10.398, 9.484, 18.699], [8.127, 2.462, 21.312], [3.609, 7.638, 18.568], [2.874, 2.464, 21.3], [6.93, 3.901, 17.885], [2.871, 2.432, 19.231], [9.538, 7.709, 20.832], [2.914, 5.844, 19.283], [5.607, 4.66, 19.093], [10.344, 1.114, 18.885], [4.285, 7.711, 20.822], [1.631, 8.403, 13.926], [4.278, 4.036, 17.846], [0.406, 9.509, 15.849], [8.489, 2.239, 19.198], [1.612, 0.45, 17.684], [9.598, 4.902, 14.563], [0.091, 1.483, 14.906], [8.521, 8.643, 15.153], [5.269, 9.228, 12.811], [1.184, 4.893, 11.22]]}, "structure_after_r2SCAN": {"cell_angstrom": [10.5, 10.5, 28.0], "elements": "O O O O Si Si O Si Si Si Si O O Si O O O O Si O O O Si O O O Si Si O Si Si Si Si O O O O Si O O O Si O Si O O O O Si O O O O O O Si Si O Si O O O O O Si O O O O Si O O Hf O O O O O O O O O O O O O O Hf O Hf O Hf O O Hf O O O O O Hf Hf O Hf O O O O O Hf O Hf Hf Hf O Hf O Hf O Hf O O O O O O Hf Hf Hf O Hf O O O Hf Hf Hf O O O O Hf Hf O Nd O O O O Nd Nd Nd O O", "tags": "1110011010111111010010010010010001010111011110111000001101001110101001011121111211222112221122121211212122222221122212121212111222121121211211121111111111", "positions_angstrom": [[3.577, 0.832, 12.621], [8.382, 5.301, 12.313], [0.564, 3.458, 13.541], [1.158, 9.436, 7.24], [10.282, 9.322, 8.046], [7.314, 4.553, 11.285], [9.012, 3.985, 16.477], [3.871, 9.848, 6.554], [1.522, 3.561, 12.224], [7.702, 5.45, 6.505], [3.843, 0.206, 9.503], [5.236, 6.619, 13.542], [0.941, 6.88, 9.556], [0.582, 9.334, 17.322], [3.307, 8.61, 14.788], [6.17, 1.07, 13.019], [6.388, 6.367, 6.306], [9.353, 7.43, 10.924], [8.786, 3.986, 8.898], [4.925, 8.612, 6.384], [10.258, 4.518, 9.134], [4.45, 1.598, 8.875], [5.206, 7.167, 7.067], [1.42, 2.16, 11.43], [5.641, 7.363, 8.632], [8.546, 9.056, 5.466], [5.582, 7.699, 12.393], [4.771, 2.083, 7.362], [7.656, 3.997, 5.771], [1.052, 5.289, 9.674], [1.164, 9.407, 5.628], [3.706, 4.853, 7.962], [9.131, 0.048, 5.869], [4.746, 4.999, 9.234], [3.899, 6.18, 7.026], [8.079, 3.541, 10.289], [9.299, 10.493, 7.498], [7.279, 1.364, 14.217], [1.101, 0.202, 13.095], [8.35, 2.574, 14.025], [9.624, 7.906, 7.585], [8.595, 6.953, 12.221], [1.282, 8.244, 11.745], [5.015, 0.184, 12.262], [4.836, 7.114, 11.07], [0.422, 7.996, 5.22], [2.486, 0.151, 10.407], [6.925, 5.856, 10.405], [5.506, 6.31, 9.815], [3.931, 3.467, 7.13], [6.352, 2.299, 7.23], [4.395, 0.877, 6.319], [0.125, 0.099, 5.162], [2.744, 9.601, 5.369], [6.431, 6.998, 15.928], [2.094, 0.754, 11.902], [9.46, 7.758, 5.95], [9.409, 7.188, 13.591], [7.792, 2.586, 6.576], [8.871, 6.288, 5.729], [6.06, 4.031, 12.085], [5.038, 10.422, 10.631], [7.211, 7.784, 12.388], [8.246, 1.367, 5.587], [2.061, 5.543, 15.664], [8.867, 2.793, 7.787], [8.333, 0.098, 14.252], [2.251, 5.004, 8.661], [7.91, 5.144, 8.111], [0.33, 8.018, 10.516], [3.472, 9.816, 8.142], [0.002, 9.343, 9.63], [1.677, 4.047, 18.306], [1.216, 7.873, 17.703], [1.025, 9.309, 22.767], [3.075, 3.716, 12.585], [3.169, 5.673, 14.471], [0.747, 6.288, 15.144], [7.938, 5.924, 19.104], [6.268, 5.811, 22.769], [2.818, 9.363, 19.156], [5.209, 6.421, 18.73], [1.34, 7.559, 20.95], [9.083, 9.314, 22.717], [9.079, 5.818, 22.724], [6.565, 1.464, 15.722], [5.299, 1.233, 18.236], [5.12, 0.561, 22.338], [3.87, 4.068, 20.757], [7.712, 5.814, 21.248], [4.604, 8.346, 17.309], [6.621, 7.715, 17.824], [3.87, 0.561, 20.752], [6.596, 4.063, 20.954], [9.782, 7.185, 18.746], [6.594, 0.562, 20.953], [6.778, 9.436, 16.604], [3.826, 5.821, 22.715], [-0.001, 5.361, 18.51], [5.144, 3.729, 14.912], [5.124, 4.063, 22.341], [7.089, 0.466, 17.732], [6.594, 7.563, 20.956], [5.016, 2.62, 16.517], [1.343, 0.561, 20.95], [9.122, 0.562, 20.763], [9.082, 2.312, 22.718], [6.269, 9.313, 22.77], [1.34, 4.065, 20.944], [2.458, 9.31, 21.234], [3.827, 9.314, 22.707], [3.31, 0.687, 18.314], [4.414, 7.252, 15.463], [-0.123, 0.561, 22.344], [9.121, 4.065, 20.764], [5.12, 7.562, 22.342], [8.673, 7.512, 17.205], [-0.122, 4.061, 22.345], [1.613, 4.135, 16.324], [-0.125, 7.56, 22.348], [3.032, 6.355, 16.736], [1.024, 5.807, 22.768], [7.305, 9.35, 19.07], [1.025, 2.314, 22.761], [3.466, 1.427, 16.481], [9.025, 0.829, 17.089], [4.592, 4.602, 13.334], [2.46, 5.812, 21.236], [7.71, 9.313, 21.246], [3.827, 2.313, 22.706], [8.705, 4.026, 18.335], [6.268, 2.312, 22.765], [0.036, 2.843, 18.555], [10.062, 9.349, 18.646], [7.712, 2.312, 21.244], [3.26, 7.499, 18.501], [2.459, 2.314, 21.232], [6.514, 3.758, 17.873], [2.474, 2.277, 19.16], [9.122, 7.559, 20.764], [2.558, 5.689, 19.213], [5.153, 4.52, 19.024], [9.951, 0.982, 18.814], [3.869, 7.561, 20.754], [1.302, 8.344, 13.93], [3.871, 3.877, 17.751], [0.038, 9.368, 15.769], [8.096, 2.08, 19.12], [1.246, 0.314, 17.579], [9.483, 4.8, 14.492], [-0.225, 1.295, 14.771], [8.212, 8.502, 15.142], [5.152, 9.167, 12.852], [1.173, 4.815, 11.232]]}, "notes_on_the_results": {"known_limit": "Where our DFT code holds a lanthanide's 4f shell in the core, it uses pslibrary's PAW files with an added f projector. That projector was set by agreement with VASP, so a repeat in VASP isn't wholly independent. "}, "run_times": ["melt and quench of 2 cells with the learned potential PET-MAD, 64 runs (154 atoms): 2,499 to 5,071 s each on 4 vCPUs (AMD EPYC, Intel Xeon).", "r²SCAN relaxation in our DFT code, 127 runs (154 atoms): 107 to 627 s each on 16 vCPUs (AMD EPYC, Intel Xeon).", "HSE06 single point in our DFT code, 4 runs (154 atoms): 523 to 857 s each on 16 vCPUs (AMD EPYC, Intel Xeon)."]}